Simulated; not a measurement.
{"formula": "Ca2Al2SiO7", "space_group": "P2_1", "property": "infrared spectrum", "method": {"name": "r²SCAN, from the harmonic vibrations at Γ and the Born charges", "program": "dft", "known_error": "In our tests of r²SCAN on 200 measured infrared and Raman lines of 41 crystals, half of the frequencies were within 1.6% and nine in ten within 7%, soft ones worst, but no intensity was compared with a measurement."}, "notes": ["By symmetry, the optical modes are 35A + 34B, seen in both Raman and infrared spectra.", "Only a few kinds of bond are examined in naming a mode's motion, so it may also stretch others.", "The lines are at their harmonic, transverse frequencies. Stability away from Γ wasn't calculated. Intensities are areas, averaged over directions and for a mole of the formula as it's written. A relative one has the largest as 100. Brackets give the direction of the field that is absorbed. Only the main shares of the kinetic energy are given.", "The remaining notes are on the crystal's structure and ground state.", "The gap in r²SCAN is typically 20 to 30% too narrow, by our tests."], "caution": "Some of these results are doubtful; see the notes after them.", "values": {"infrared_active_lines": 69, "strongest_line_cm-1": 818, "its_intensity_km_per_mol": 597, "total_intensity_km_per_mol": 7501, "highest_polar_longitudinal_frequency_cm-1": 1061, "lines": [{"frequency_cm-1": 82, "symmetry": "B (⊥ b)", "relative_intensity": 3, "raman_active": true, "kinetic_energy": "O 50%, Ca 47%"}, {"frequency_cm-1": 87, "symmetry": "A (∥ b)", "relative_intensity": 0, "raman_active": true, "kinetic_energy": "Ca 84%"}, {"frequency_cm-1": 101, "symmetry": "A (∥ b)", "relative_intensity": 0, "raman_active": true, "kinetic_energy": "O 58%, Ca 28%"}, {"frequency_cm-1": 103, "symmetry": "B (⊥ b)", "relative_intensity": 3, "raman_active": true, "kinetic_energy": "O 52%, Ca 35%"}, {"frequency_cm-1": 146, "symmetry": "A (∥ b)", "relative_intensity": 38, "raman_active": true, "kinetic_energy": "Ca 75%, O 18%"}, {"frequency_cm-1": 159, "symmetry": "B (⊥ b)", "relative_intensity": 32, "raman_active": true, "kinetic_energy": "Ca 70%, O 22%"}, {"frequency_cm-1": 162, "symmetry": "A (∥ b)", "relative_intensity": 0, "raman_active": true, "kinetic_energy": "Ca 46%, O 35%"}, {"frequency_cm-1": 176, "symmetry": "B (⊥ b)", "relative_intensity": 11, "raman_active": true, "kinetic_energy": "O 45%, Ca 25%, Al 17%"}, {"frequency_cm-1": 178, "symmetry": "A (∥ b)", "relative_intensity": 4, "raman_active": true, "kinetic_energy": "Ca 65%, O 24%"}, {"frequency_cm-1": 185, "symmetry": "B (⊥ b)", "relative_intensity": 10, "raman_active": true, "kinetic_energy": "Ca 68%, O 20%"}, {"frequency_cm-1": 190, "symmetry": "A (∥ b)", "relative_intensity": 5, "raman_active": true, "kinetic_energy": "Ca 41%, O 34%"}, {"frequency_cm-1": 195, "symmetry": "A (∥ b)", "relative_intensity": 0, "raman_active": true, "kinetic_energy": "O 62%"}, {"frequency_cm-1": 202, "symmetry": "A (∥ b)", "relative_intensity": 0, "raman_active": true, "kinetic_energy": "O 53%, Ca 23%, Al 20%"}, {"frequency_cm-1": 215, "symmetry": "B (⊥ b)", "relative_intensity": 3, "raman_active": true, "kinetic_energy": "O 72%, Al 16%"}, {"frequency_cm-1": 217, "symmetry": "A (∥ b)", "relative_intensity": 0, "raman_active": true, "kinetic_energy": "O 67%"}, {"frequency_cm-1": 227, "symmetry": "B (⊥ b)", "relative_intensity": 2, "raman_active": true, "kinetic_energy": "O 51%, Ca 38%"}, {"frequency_cm-1": 228, "symmetry": "A (∥ b)", "relative_intensity": 1, "raman_active": true, "kinetic_energy": "O 46%, Al 32%, Ca 20%"}, {"frequency_cm-1": 235, "symmetry": "B (⊥ b)", "relative_intensity": 17, "raman_active": true, "kinetic_energy": "Ca 47%, O 42%"}, {"frequency_cm-1": 243, "symmetry": "A (∥ b)", "relative_intensity": 1, "raman_active": true, "kinetic_energy": "Ca 46%, O 36%"}, {"frequency_cm-1": 248, "symmetry": "A (∥ b)", "relative_intensity": 3, "raman_active": true, "kinetic_energy": "Ca 55%, O 40%"}, {"frequency_cm-1": 250, "symmetry": "B (⊥ b)", "relative_intensity": 32, "raman_active": true, "kinetic_energy": "O 44%, Ca 43%"}, {"frequency_cm-1": 264, "symmetry": "B (⊥ b)", "relative_intensity": 5, "raman_active": true, "kinetic_energy": "Ca 54%, O 36%"}, {"frequency_cm-1": 265, "symmetry": "B (⊥ b)", "relative_intensity": 3, "raman_active": true, "kinetic_energy": "O 80%"}, {"frequency_cm-1": 271, "symmetry": "A (∥ b)", "relative_intensity": 40, "raman_active": true, "kinetic_energy": "O 73%, Ca 17%"}, {"frequency_cm-1": 273, "symmetry": "B (⊥ b)", "relative_intensity": 23, "raman_active": true, "kinetic_energy": "O 75%"}, {"frequency_cm-1": 279, "symmetry": "A (∥ b)", "relative_intensity": 0, "raman_active": true, "kinetic_energy": "O 65%, Al 20%"}, {"frequency_cm-1": 283, "symmetry": "B (⊥ b)", "relative_intensity": 20, "raman_active": true, "kinetic_energy": "O 51%, Ca 30%"}, {"frequency_cm-1": 290, "symmetry": "A (∥ b)", "relative_intensity": 2, "raman_active": true, "kinetic_energy": "O 86%"}, {"frequency_cm-1": 295, "symmetry": "A (∥ b)", "relative_intensity": 0, "raman_active": true, "kinetic_energy": "O 84%"}, {"frequency_cm-1": 311, "symmetry": "B (⊥ b)", "relative_intensity": 17, "raman_active": true, "kinetic_energy": "O 69%, Al 16%"}, {"frequency_cm-1": 314, "symmetry": "A (∥ b)", "relative_intensity": 2, "raman_active": true, "kinetic_energy": "O 77%"}, {"frequency_cm-1": 330, "symmetry": "B (⊥ b)", "relative_intensity": 7, "raman_active": true, "kinetic_energy": "O 42%, Al 34%, Ca 21%"}, {"frequency_cm-1": 352, "symmetry": "A (∥ b)", "relative_intensity": 8, "raman_active": true, "kinetic_energy": "O 60%, Al 35%"}, {"frequency_cm-1": 357, "symmetry": "B (⊥ b)", "relative_intensity": 5, "raman_active": true, "kinetic_energy": "O 61%, Al 24%"}, {"frequency_cm-1": 371, "symmetry": "B (⊥ b)", "relative_intensity": 6, "raman_active": true, "kinetic_energy": "O 67%, Al 16%"}, {"frequency_cm-1": 393, "symmetry": "B (⊥ b)", "relative_intensity": 61, "raman_active": true, "kinetic_energy": "O 71%, Al 21%"}, {"frequency_cm-1": 393, "symmetry": "A (∥ b)", "relative_intensity": 52, "raman_active": true, "kinetic_energy": "O 69%, Al 25%"}, {"frequency_cm-1": 420, "symmetry": "A (∥ b)", "relative_intensity": 23, "raman_active": true, "kinetic_energy": "O 72%, Al 21%"}, {"frequency_cm-1": 425, "symmetry": "B (⊥ b)", "relative_intensity": 27, "raman_active": true, "kinetic_energy": "O 69%, Al 25%"}, {"frequency_cm-1": 450, "symmetry": "A (∥ b)", "relative_intensity": 1, "raman_active": true, "kinetic_energy": "O 57%, Al 31%"}, {"frequency_cm-1": 451, "symmetry": "B (⊥ b)", "relative_intensity": 8, "raman_active": true, "kinetic_energy": "O 57%, Al 26%, Si 15%"}, {"frequency_cm-1": 469, "symmetry": "A (∥ b)", "relative_intensity": 15, "raman_active": true, "kinetic_energy": "O 83%"}, {"frequency_cm-1": 495, "symmetry": "B (⊥ b)", "relative_intensity": 0, "raman_active": true, "kinetic_energy": "O 83%"}, {"frequency_cm-1": 519, "symmetry": "A (∥ b)", "relative_intensity": 3, "raman_active": true, "kinetic_energy": "O 84%"}, {"frequency_cm-1": 524, "symmetry": "B (⊥ b)", "relative_intensity": 4, "raman_active": true, "kinetic_energy": "O 87%"}, {"frequency_cm-1": 576, "symmetry": "B (⊥ b)", "relative_intensity": 2, "raman_active": true, "kinetic_energy": "O 82%"}, {"frequency_cm-1": 611, "symmetry": "A (∥ b)", "relative_intensity": 4, "raman_active": true, "kinetic_energy": "O 77%, Al 21%"}, {"frequency_cm-1": 626, "symmetry": "B (⊥ b)", "relative_intensity": 19, "raman_active": true, "kinetic_energy": "O 72%, Al 15%"}, {"frequency_cm-1": 628, "symmetry": "A (∥ b)", "relative_intensity": 2, "raman_active": true, "kinetic_energy": "O 47%, Al 30%, Si 23%"}, {"frequency_cm-1": 657, "symmetry": "B (⊥ b)", "relative_intensity": 10, "raman_active": true, "kinetic_energy": "O 55%, Al 36%"}, {"frequency_cm-1": 662, "symmetry": "A (∥ b)", "relative_intensity": 6, "raman_active": true, "kinetic_energy": "O 50%, Al 44%"}, {"frequency_cm-1": 672, "symmetry": "A (∥ b)", "relative_intensity": 0, "raman_active": true, "kinetic_energy": "O 63%, Al 23%"}, {"frequency_cm-1": 696, "symmetry": "B (⊥ b)", "relative_intensity": 15, "raman_active": true, "kinetic_energy": "Al 52%, O 36%"}, {"frequency_cm-1": 697, "symmetry": "A (∥ b)", "relative_intensity": 3, "raman_active": true, "kinetic_energy": "Al 52%, O 39%"}, {"frequency_cm-1": 719, "symmetry": "B (⊥ b)", "relative_intensity": 28, "raman_active": true, "kinetic_energy": "O 52%, Al 36%"}, {"frequency_cm-1": 800, "symmetry": "A (∥ b)", "relative_intensity": 12, "raman_active": true, "kinetic_energy": "O 66%, Al 34%"}, {"frequency_cm-1": 809, "symmetry": "B (⊥ b)", "relative_intensity": 100, "raman_active": true, "kinetic_energy": "O 57%, Al 42%"}, {"frequency_cm-1": 816, "symmetry": "A (∥ b)", "relative_intensity": 90, "raman_active": true, "kinetic_energy": "O 69%, Al 31%"}, {"frequency_cm-1": 818, "symmetry": "B (⊥ b)", "relative_intensity": 100, "raman_active": true, "kinetic_energy": "O 73%, Al 25%"}, {"frequency_cm-1": 852, "symmetry": "A (∥ b)", "relative_intensity": 6, "raman_active": true, "kinetic_energy": "O 71%, Al 26%"}, {"frequency_cm-1": 861, "symmetry": "B (⊥ b)", "relative_intensity": 67, "raman_active": true, "kinetic_energy": "O 70%, Al 26%"}, {"frequency_cm-1": 892, "symmetry": "A (∥ b)", "relative_intensity": 36, "raman_active": true, "kinetic_energy": "O 69%, Si 30%", "motion": "stretches Si–O"}, {"frequency_cm-1": 916, "symmetry": "B (⊥ b)", "relative_intensity": 34, "raman_active": true, "kinetic_energy": "O 81%", "motion": "stretches Si–O"}, {"frequency_cm-1": 919, "symmetry": "A (∥ b)", "relative_intensity": 32, "raman_active": true, "kinetic_energy": "O 80%", "motion": "stretches Si–O"}, {"frequency_cm-1": 957, "symmetry": "B (⊥ b)", "relative_intensity": 58, "raman_active": true, "kinetic_energy": "O 67%, Si 29%", "motion": "stretches Si–O"}, {"frequency_cm-1": 970, "symmetry": "A (∥ b)", "relative_intensity": 35, "raman_active": true, "kinetic_energy": "O 67%, Si 30%", "motion": "stretches Si–O"}, {"frequency_cm-1": 974, "symmetry": "B (⊥ b)", "relative_intensity": 18, "raman_active": true, "kinetic_energy": "O 66%, Si 32%", "motion": "stretches Si–O"}, {"frequency_cm-1": 1012, "symmetry": "A (∥ b)", "relative_intensity": 5, "raman_active": true, "kinetic_energy": "O 66%, Si 31%", "motion": "stretches Si–O"}, {"frequency_cm-1": 1014, "symmetry": "B (⊥ b)", "relative_intensity": 73, "raman_active": true, "kinetic_energy": "O 64%, Si 33%", "motion": "stretches Si–O"}]}, "structure": {"cell": {"a": 5.044, "b": 7.674, "c": 7.698, "beta": 90.76}, "sites": [["Ca", "2a", 0.0042, 0, 0.3974], ["Ca", "2a", 0.0213, 0.32, 0.0721], ["Al", "2a", 0.4626, 0.5251, 0.8938], ["Al", "2a", 0.4982, 0.6662, 0.256], ["Si", "2a", 0.4472, 0.8114, 0.6068], ["O", "2a", 0.1978, 0.0247, 0.1119], ["O", "2a", 0.236, 0.3097, 0.3968], ["O", "2a", 0.2996, 0.7491, 0.425], ["O", "2a", 0.3023, 0.3338, 0.8216], ["O", "2a", 0.3077, 0.5741, 0.0902], ["O", "2a", 0.3105, 0.0008, 0.6441], ["O", "2a", 0.3204, 0.6832, 0.7535]], "relaxed_in": "r²SCAN", "starting_structure": "a calculated one from the Alexandria database"}, "ground_state": {"method": "r²SCAN", "program": "dft", "energy_above_hull_meV_per_atom": 0, "magnetic_order": "none"}, "notes_on_the_results": {"notes": ["The second strongest line, at 809 cm⁻¹, is 100% as strong as the strongest, so a small error could make them change places.", "The Born charges, as means over directions and each element's atoms, are 2.40 for Ca, 2.52 for Al, 2.91 for Si and −1.82 for O. A line's dipole needn't follow from the mean Born charges, since their principal values run from −2.50 to −1.35 for O.", "The remaining notes are on the crystal's structure and ground state.", "Learned potentials relaxed some other structures of this formula and put them higher, and DFT didn't calculate them, so one may still be lower."]}, "run_times": {"this_property": ["r²SCAN DFPT Γ-point phonons, permittivity and Born charges with their ground state (24 atoms, 45 k-points, further k-points of its own for the field's response): 65 s on 16 vCPUs (AMD EPYC)."]}}